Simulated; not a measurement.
{"formula": "NiCo2S4", "space_group": "Fd-3m", "property": "electric field gradients and quadrupole couplings", "method": {"name": "r²SCAN", "program": "dft", "known_error": "In our tests on 74 crystals, 83 quadrupole couplings of various elements lay typically 10% from the measured ones, and within 25% four times in five, though small ones can be far off."}, "notes": ["The gradients are for atoms at rest. Vzz is the tensor's principal value of largest size. A coupling is the size of eQVzz/h, for the isotope's tabulated quadrupole moment Q (Stone, IAEA, INDC(NDS)-0833, 2021)."], "caution": "Some of these results are doubtful; see the notes after them.", "structure": {"origin_choice": 2, "cell": {"a": 9.299}, "sites": [["Ni", "8a", 0.125, 0.125, 0.125], ["Co", "16d", 0.5, 0.5, 0.5], ["S", "32e", 0.259, 0.259, 0.259]], "relaxed_in": "r²SCAN", "starting_structure": "a calculated one from the Materials Project"}, "values": {"sites": {"Ni": {"Vzz_1e21_V_per_m2": 0.0}, "Co": {"Vzz_1e21_V_per_m2": -3.03, "asymmetry": 0.0, "Vzz_axis": "along ⟨111⟩", "isotope": "59Co", "quadrupole_coupling_size_MHz": 30.7, "highest_NQR_line_MHz": 6.59}, "S": {"Vzz_1e21_V_per_m2": 0.36, "asymmetry": 0.0, "isotope": "33S", "quadrupole_coupling_size_MHz": 0.611, "highest_NQR_line_MHz": 0.306}}}, "ground_state": {"method": "r²SCAN", "program": "dft", "energy_above_hull_meV_per_atom": 0, "magnetic_order": "none"}, "notes_on_the_results": {"notes": ["Among the atoms of Co, Vzz lies along 4 different directions.", "By Löwdin's projections, Co's d orbitals hold 7.79 electrons, and dxy + dx²−y² − (dxz + dyz)/2 − dz² is −0.10, with z along the axis of Vzz. These counts move charge from anions to cations, so they compare only between sites with like neighbours, and to about 0.03 electron. A positive imbalance makes Vzz more positive, but uneven p orbitals, which aren't counted, often outweigh it.", "At S, a coarser mesh of k-points may change the gradient by up to a quarter, or by 0.04 × 10²¹ V/m² where it is small."]}, "run_times": {"this_property": ["r²SCAN single point with electric field gradients, 2 runs (14 atoms): 11 s (432 k-points) and 18 s (1,024 k-points) on 4 vCPUs (AMD EPYC).", "r²SCAN single point (14 atoms, 432 k-points): 14 s on 4 vCPUs (AMD EPYC).", "Together these used 2.9 vCPU-minutes."]}}